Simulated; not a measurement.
{"formula": "Ti3PdAl2", "space_group": "Cmmm", "property": "magnetic moments under pressure", "method": {"name": "r²SCAN, from cells of slightly less and more volume with the shape and atoms relaxed, at 0 K", "program": "dft", "known_error": "In our tests of r²SCAN on three strongly magnetic metals, the net moment's fall with pressure was within 12% of the measured one in two of them, but three times too small in YFe₂, and in 29 crystals whose d ln m/d ln V was 1 or more, another meta-GGA found no magnetic order in half, and typically differed by a factor of two in the rest."}, "notes": ["The remaining notes are on the crystal's structure and ground state.", "r²SCAN can give a metal moments that are too large, or that the real one lacks, and can choose the wrong order."], "structure": {"cell": {"a": 3.843, "b": 11.884, "c": 4.189}, "sites": [["Ti", "2a", 0, 0, 0], ["Ti", "4i", 0, 0.3315, 0], ["Pd", "2c", 0.5, 0, 0.5], ["Al", "4j", 0, 0.1593, 0.5]], "relaxed_in": "r²SCAN", "starting_structure": "a calculated one from the Alexandria database"}, "values": {"log_moment_slope_with_log_volume": 1.07, "hydrostatic_bulk_modulus_GPa": 129}, "ground_state": {"method": "r²SCAN", "program": "dft", "energy_above_hull_meV_per_atom": 1, "magnetic_order": "antiferromagnetic"}, "notes_on_the_results": {"notes": ["With 2% less and more volume (steps of 0.02 in ln V), and the shape and atoms relaxed, in the same magnetic order, the pressure changes by +2.68 and −2.46 GPa, which is a bulk modulus of 129 GPa. Each 1% of volume changes a by 0.33%, b by 0.36% and c by 0.31%.", "The integral of the spin density's size, which is 0.48 μB per atom, changes by −2.13% when squeezed and by +2.13% when stretched, so d ln m/d ln V is 1.07."]}, "run_times": {"this_property": ["r²SCAN relaxation in a fixed cell, 8 runs (12 atoms, 432 k-points, spin-polarised): from 24 s (1 step) to 68 s (4 steps) on 16 vCPUs (Intel Xeon), summing to 5.8 min."]}}